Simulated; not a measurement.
{"formula": "Ta14AuS2", "space_group": "R-3", "property": "relaxed structure and formation energy", "method": {"name": "r²SCAN", "program": "our DFT code", "known_error": "On alloys and other crystals with few anions or none in our tests, it missed measured formation enthalpies by 0.05 eV per atom and volumes by 1.5% on average. Its competing phases and elements may have used one too. Put on one zero, their energies agreed within 0.13 meV per atom in nine of ten, but about one magnetic run in fifty ended in another state."}, "notes": ["A learned potential took the relaxation's first steps, and DFT finished it. No distortion of lower symmetry was looked for, except any that an order of spins or orbitals brings, so the crystal may be unstable against one.", "The values with spin–orbit coupling rest on a further run, with no atom moved. All the others leave it out. In our tests on six compounds, our DFT code and VASP differed by 0.01 eV per atom on average in the coupling's effect on the formation energy.", "The hull is built from a list of measured and predicted phases of these elements, in the same method. Most of those were relaxed by a learned potential and then loosely by DFT, which in a few left the potential's cell as it was.", "In our tests the cohesive energies of 22 transition metals missed by 0.4 eV per atom on average, and a compound carries its elements' errors in proportion.", "The states at the Fermi level are averaged over about 0.1 eV.", "A label such as Ta1 counts that element's sites, in the structure's order.", "The formation energy is relative to bcc Ta, fcc Au and orthorhombic S₈.", "Our list of phases has no other structure of this formula, so none was compared."], "structure": {"cell": {"a": 7.437, "c": 18.39}, "sites": [["Ta", "6c", 0, 0, 0.4198], ["Ta", "18f", 0.0057, 0.2598, 0.7046], ["Ta", "18f", 0.0337, 0.7639, 0.1249], ["Au", "3a", 0, 0, 0], ["S", "6c", 0, 0, 0.2111]], "relaxed_in": "r²SCAN", "before_relaxation": {"source": "a calculated one from the Materials Cloud three-dimensional crystals database, as copied in the data set Massive Atomic Diversity", "space_group": "R-3", "cell": {"a": 7.372, "c": 18.264}, "sites": [["Ta", "6c", 0, 0, 0.4202], ["Ta", "18f", 0.0054, 0.2601, 0.705], ["Ta", "18f", 0.0336, 0.7638, 0.1246], ["Au", "3a", 0, 0, 0], ["S", "6c", 0, 0, 0.2109]]}}, "values": {"formation_energy_eV_per_atom": -0.291, "energy_above_hull_meV_per_atom": 3, "cohesive_energy_eV_per_atom": 7.39, "band_gap_eV": 0.0, "states_at_fermi_level_per_eV_per_atom": 0.68, "unenhanced_sommerfeld_coefficient_mJ_per_K2_per_mol_of_atoms": 1.6, "density_g_per_cm3": 15.81, "volume_Å3_per_atom": 17.27, "magnetic_order": "none", "formation_energy_with_spin_orbit_eV_per_atom": -0.307, "band_gap_with_spin_orbit_eV": 0.0, "states_at_fermi_level_with_spin_orbit_per_eV_per_atom": 0.68, "dimensions_of_bonding": 3, "is_polar": false, "nearest_neighbours_Å": {"Ta–S": 2.46, "Ta–Ta": 2.62, "Ta–Au": 2.86}, "neighbours": {"Ta1": "13 Ta (10 at 2.76 to 2.98 and 3 at 3.48 Å)", "Ta2": "1 S at 2.46 Å, 12 Ta at 2.62 to 3.33 Å and 1 Au at 2.86 Å", "Ta3": "2 S at 2.47 and 2.99 Å, 12 Ta at 2.76 to 3.48 Å and 1 Au at 2.98 Å", "Au": "12 Ta (6 at 2.86 and 6 at 2.98 Å) [icosahedron]", "S": "9 Ta (3 at 2.46, 3 at 2.47 and 3 at 2.99 Å)"}, "lowest_mixture_of_other_formulas": [{"formula": "Ta8Au", "space_group": "I4/mmm", "share_of_atoms": 0.529, "formation_energy_eV_per_atom": -0.062, "structure_is_from": "Alexandria"}, {"formula": "Ta6S", "space_group": "P-1", "share_of_atoms": 0.275, "formation_energy_eV_per_atom": -0.322, "structure_is_from": "the Materials Project"}, {"formula": "Ta3S2", "space_group": "Aem2", "share_of_atoms": 0.196, "formation_energy_eV_per_atom": -0.88, "structure_is_from": "the Materials Project"}], "energy_above_that_mixture_meV_per_atom": 3}, "notes_on_the_results": {"notes": ["No lower state came from starting with parallel spins."]}, "run_times": {"relaxation_and_ground_state": ["Our DFT code, r²SCAN single point, 2 runs (17 atoms): 14 s (3×3×3 k-mesh, spin-polarised) and 14 s (5×5×5 k-mesh, light settings) on 4 vCPUs (AMD EPYC).", "Our DFT code, r²SCAN single point, 3 runs (17 atoms): from 7 s (5×5×5 k-mesh, spin-polarised, light settings) to 8 s (324 k-points) on 16 vCPUs (AMD EPYC), summing to 23 s.", "Our DFT code, r²SCAN relaxation (17 atoms, 5×5×5 k-mesh, 6 steps): 12 s on 16 vCPUs (AMD EPYC).", "Our DFT code, r²SCAN single point with band energies (17 atoms, 162 k-points, bands at 145 k-points): 15 s on 16 vCPUs (AMD EPYC).", "Our DFT code, r²SCAN single point with density of states (17 atoms, 4×4×4 k-mesh, 8×8×8 k-mesh for the density of states): 13 s on 16 vCPUs (AMD EPYC).", "Our DFT code, r²SCAN+SOC single point with density of states (17 atoms, 4×4×4 k-mesh, 8×8×8 k-mesh for the density of states): 30 s on 16 vCPUs (AMD EPYC).", "Together these used 27 vCPU-minutes."]}}